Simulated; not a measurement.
{"material": "amorphous Ba₀.₅Ge₀.₅O₁.₀₉N₀.₂₇ on GaN", "family": "amorphous insulators on GaN and silicon carbide", "design": {"channel": "GaN", "host": "Ba", "guest": "Ge", "share": 0.5, "nitrogen": 0.2}, "what": "one periodic stack of amorphous Ba₀.₅Ge₀.₅O₁.₀₉N₀.₂₇ and GaN(0001), with two interfaces", "formula": "Ba23Ga120Ge23H18N134O57", "method": "Quenched from the melt with the learned potential PET-MAD, and partly relaxed in r²SCAN with the channel's inner planes held. The barriers use this stack's line-up, HSE06 edges for the channel, and dielectric-dependent PBE0 edges for the vibrating glass. The channel is two mirrored halves, whose backs are capped with hydrogen and face each other across a gap.", "check_against_measurements": {"summary": "Barriers for holes were compared with 18 photoemission values from three groups, mostly of simple oxides on GaN. A change of insulator within one group's values was 0.63 eV off, against 1.03 eV for predicting no change, but among the metal oxides alone it was hardly better than predicting no change. Barriers for electrons failed the same check (1.6 eV off, no better than no change), and oxynitrides, the interface's own dipole and the other properties are unchecked.", "properties": {"barrier for holes": {"bar": "missed, with an error in a change of 0.63 eV, where 0.5 was allowed and predicting no change gives 1.03", "least_change_taken_as_resolved": "0.65 eV"}}, "failed": {"barrier for electrons": "an error in a change of 1.63 eV, against a bar of 0.50 and 1.60 for predicting no change"}}, "known_limit": "Against 12 measured cases on GaN and SiC, ten of this method's conduction edges were within about 0.8 eV, as often high as low. MgO's was about 3 eV too low, and that of an oxide of Al and Ti 1.5 eV too high. So a change in the barrier for electrons between insulators was no better than predicting none.", "caveats": ["By our own rule, a cell is partly crystallised if its cations' strongest Bragg peak is over half a perfect crystal's. Glassy ones have 0.15 to 0.4 of it, and some lie between.", "The hybrid's gaps of these glasses can miss those of real films by about 2 eV either way. Silica's is 9.9 eV against a measured 8.9 (Afanas'ev and Stesmans, 2000), and MgO's barriers on GaN are 2.3 eV for holes and 0.1 for electrons, against a measured 1.2 and 2.8 (Supardan and colleagues, 2019)."], "quench_ps": 13.8, "partly_crystallised": false, "strongest_bragg_peak_of_the_cations": 0.156, "barriers_ev": {"electrons": 0.54, "holes": 1.079}, "r2scan_gap_at_one_k_point_ev": 1.697, "largest_force_left_ev_angstrom": 0.37, "structure_from_learned_potential": {"lattice_angstrom": [[9.567, 5.524, 0.0], [-9.567, 5.524, 0.0], [0.0, 0.0, 51.201]], "sites_fractional": [["Ga", 0.0051, 0.496, 0.5384], ["Ga", 0.1711, 0.8302, 0.5512], ["Ga", 0.9939, 0.0018, 0.5482], ["Ga", 0.1676, 0.3379, 0.5479], ["Ga", 0.3539, 0.6681, 0.5506], ["Ga", 0.3312, 0.1672, 0.5475], ["Ga", 0.4978, 0.4958, 0.551], ["Ga", 0.6365, 0.8164, 0.5508], ["Ga", 0.5071, 0.0034, 0.547], ["Ga", 0.6677, 0.3328, 0.5489], ["Ga", 0.8391, 0.6732, 0.5482], ["Ga", 0.8275, 0.1631, 0.5469], ["N", 0.1757, 0.6649, 0.537], ["N", 0.3342, 0.9988, 0.5369], ["N", 0.1634, 0.1668, 0.5356], ["N", 0.3361, 0.4972, 0.5353], ["N", 0.495, 0.8374, 0.5329], ["N", 0.5018, 0.3324, 0.5356], ["N", 0.6662, 0.6636, 0.5369], ["N", 0.819, 0.9891, 0.537], ["N", 0.6688, 0.1715, 0.5343], ["N", 0.837, 0.5015, 0.5358], ["N", 0.008, 0.8395, 0.5365], ["N", 0.9958, 0.3253, 0.533], ["Ga", 0.1724, 0.6707, 0.4974], ["Ga", 0.3339, 0.9999, 0.4982], ["Ga", 0.1664, 0.1667, 0.4976], ["Ga", 0.3344, 0.5001, 0.4978], ["Ga", 0.5002, 0.8339, 0.4965], ["Ga", 0.5, 0.3339, 0.4978], ["Ga", 0.6654, 0.6662, 0.4984], ["Ga", 0.8301, 0.997, 0.4982], ["Ga", 0.6667, 0.1673, 0.4969], ["Ga", 0.8306, 0.4998, 0.4967], ["Ga", 0.0018, 0.8348, 0.4981], ["Ga", 0.9997, 0.3296, 0.4955], ["N", 0.0, 0.5, 0.4848], ["N", 0.1667, 0.8333, 0.4848], ["N", 0.0, 0.0, 0.4848], ["N", 0.1667, 0.3333, 0.4848], ["N", 0.3333, 0.6667, 0.4848], ["N", 0.3333, 0.1667, 0.4848], ["N", 0.5, 0.5, 0.4848], ["N", 0.6667, 0.8333, 0.4848], ["N", 0.5, 0.0, 0.4848], ["N", 0.6667, 0.3333, 0.4848], ["N", 0.8333, 0.6667, 0.4848], ["N", 0.8333, 0.1667, 0.4848], ["Ga", 0.0, 0.5, 0.4465], ["Ga", 0.1667, 0.8333, 0.4465], ["Ga", 0.0, 0.0, 0.4465], ["Ga", 0.1667, 0.3333, 0.4465], ["Ga", 0.3333, 0.6667, 0.4465], ["Ga", 0.3333, 0.1667, 0.4465], ["Ga", 0.5, 0.5, 0.4465], ["Ga", 0.6667, 0.8333, 0.4465], ["Ga", 0.5, 0.0, 0.4465], ["Ga", 0.6667, 0.3333, 0.4465], ["Ga", 0.8333, 0.6667, 0.4465], ["Ga", 0.8333, 0.1667, 0.4465], ["N", 0.1667, 0.6667, 0.434], ["N", 0.3333, 1.0, 0.434], ["N", 0.1667, 0.1667, 0.434], ["N", 0.3333, 0.5, 0.434], ["N", 0.5, 0.8333, 0.434], ["N", 0.5, 0.3333, 0.434], ["N", 0.6667, 0.6667, 0.434], ["N", 0.8333, 1.0, 0.434], ["N", 0.6667, 0.1667, 0.434], ["N", 0.8333, 0.5, 0.434], ["N", 0.0, 0.8333, 0.434], ["N", 1.0, 0.3333, 0.434], ["Ga", 0.1667, 0.6667, 0.3958], ["Ga", 0.3333, 1.0, 0.3958], ["Ga", 0.1667, 0.1667, 0.3958], ["Ga", 0.3333, 0.5, 0.3958], ["Ga", 0.5, 0.8333, 0.3958], ["Ga", 0.5, 0.3333, 0.3958], ["Ga", 0.6667, 0.6667, 0.3958], ["Ga", 0.8333, 1.0, 0.3958], ["Ga", 0.6667, 0.1667, 0.3958], ["Ga", 0.8333, 0.5, 0.3958], ["Ga", 0.0, 0.8333, 0.3958], ["Ga", 1.0, 0.3333, 0.3958], ["N", 0.0, 0.5, 0.3833], ["N", 0.1667, 0.8333, 0.3833], ["N", 0.0, 0.0, 0.3833], ["N", 0.1667, 0.3333, 0.3833], ["N", 0.3333, 0.6667, 0.3833], ["N", 0.3333, 0.1667, 0.3833], ["N", 0.5, 0.5, 0.3833], ["N", 0.6667, 0.8333, 0.3833], ["N", 0.5, 0.0, 0.3833], ["N", 0.6667, 0.3333, 0.3833], ["N", 0.8333, 0.6667, 0.3833], ["N", 0.8333, 0.1667, 0.3833], ["Ga", 0.0, 0.5, 0.3451], ["Ga", 0.1667, 0.8333, 0.3451], ["Ga", 0.0, 0.0, 0.3451], ["Ga", 0.1667, 0.3333, 0.3451], ["Ga", 0.3333, 0.6667, 0.3451], ["Ga", 0.3333, 0.1667, 0.3451], ["Ga", 0.5, 0.5, 0.3451], ["Ga", 0.6667, 0.8333, 0.3451], ["Ga", 0.5, 0.0, 0.3451], ["Ga", 0.6667, 0.3333, 0.3451], ["Ga", 0.8333, 0.6667, 0.3451], ["Ga", 0.8333, 0.1667, 0.3451], ["N", 0.1667, 0.6667, 0.3326], ["N", 0.3333, 1.0, 0.3326], ["N", 0.1667, 0.1667, 0.3326], ["N", 0.3333, 0.5, 0.3326], ["N", 0.5, 0.8333, 0.3326], ["N", 0.5, 0.3333, 0.3326], ["N", 0.6667, 0.6667, 0.3326], ["N", 0.8333, 1.0, 0.3326], ["N", 0.6667, 0.1667, 0.3326], ["N", 0.8333, 0.5, 0.3326], ["N", 0.0, 0.8333, 0.3326], ["N", 1.0, 0.3333, 0.3326], ["H", 0.3333, 1.0, 0.3127], ["H", 0.1667, 0.1667, 0.3127], ["H", 0.3333, 0.5, 0.3127], ["H", 0.5, 0.8333, 0.3127], ["H", 0.6667, 0.6667, 0.3127], ["H", 0.6667, 0.1667, 0.3127], ["H", 0.8333, 0.5, 0.3127], ["H", 0.0, 0.8333, 0.3127], ["H", 1.0, 0.3333, 0.3127], ["Ga", 0.0009, 0.4925, 0.9962], ["Ga", 0.1699, 0.8428, 0.9997], ["Ga", 0.0011, 1.0, 0.0004], ["Ga", 0.1895, 0.3333, 0.0024], ["Ga", 0.3325, 0.6716, 0.0005], ["Ga", 0.3368, 0.1877, 0.9996], ["Ga", 0.4824, 0.4821, 0.0005], ["Ga", 0.6582, 0.8241, 0.9976], ["Ga", 0.5038, 0.0044, 0.0003], ["Ga", 0.6698, 0.3386, 0.9981], ["Ga", 0.8435, 0.6696, 0.9963], ["Ga", 0.8389, 0.1658, 0.0084], ["N", 0.1624, 0.668, 0.0109], ["N", 0.3393, 0.0125, 0.0112], ["N", 0.1619, 0.1588, 0.015], ["N", 0.3351, 0.5115, 0.0148], ["N", 0.5009, 0.8363, 0.0129], ["N", 0.5103, 0.3346, 0.0146], ["N", 0.6631, 0.6582, 0.0094], ["N", 0.8279, 0.9917, 0.0118], ["N", 0.6732, 0.1716, 0.0123], ["N", 0.84, 0.5006, 0.0108], ["N", 0.0003, 0.8346, 0.0131], ["N", 0.0112, 0.3319, 0.0121], ["Ga", 0.1656, 0.6667, 0.0497], ["Ga", 0.3337, 0.0022, 0.0499], ["Ga", 0.1662, 0.165, 0.0518], ["Ga", 0.3346, 0.5024, 0.0518], ["Ga", 0.5003, 0.8332, 0.0506], ["Ga", 0.5013, 0.3333, 0.0514], ["Ga", 0.6666, 0.6645, 0.049], ["Ga", 0.8325, 0.9958, 0.0512], ["Ga", 0.6648, 0.1679, 0.0512], ["Ga", 0.8343, 0.5006, 0.0492], ["Ga", 0.9997, 0.8325, 0.0505], ["Ga", 0.0042, 0.3368, 0.0512], ["N", 0.0, 0.5, 0.0632], ["N", 0.1667, 0.8333, 0.0632], ["N", 0.0, 0.0, 0.0632], ["N", 0.1667, 0.3333, 0.0632], ["N", 0.3333, 0.6667, 0.0632], ["N", 0.3333, 0.1667, 0.0632], ["N", 0.5, 0.5, 0.0632], ["N", 0.6667, 0.8333, 0.0632], ["N", 0.5, 0.0, 0.0632], ["N", 0.6667, 0.3333, 0.0632], ["N", 0.8333, 0.6667, 0.0632], ["N", 0.8333, 0.1667, 0.0632], ["Ga", 0.0, 0.5, 0.1014], ["Ga", 0.1667, 0.8333, 0.1014], ["Ga", 0.0, 0.0, 0.1014], ["Ga", 0.1667, 0.3333, 0.1014], ["Ga", 0.3333, 0.6667, 0.1014], ["Ga", 0.3333, 0.1667, 0.1014], ["Ga", 0.5, 0.5, 0.1014], ["Ga", 0.6667, 0.8333, 0.1014], ["Ga", 0.5, 0.0, 0.1014], ["Ga", 0.6667, 0.3333, 0.1014], ["Ga", 0.8333, 0.6667, 0.1014], ["Ga", 0.8333, 0.1667, 0.1014], ["N", 0.1667, 0.6667, 0.114], ["N", 0.3333, 1.0, 0.114], ["N", 0.1667, 0.1667, 0.114], ["N", 0.3333, 0.5, 0.114], ["N", 0.5, 0.8333, 0.114], ["N", 0.5, 0.3333, 0.114], ["N", 0.6667, 0.6667, 0.114], ["N", 0.8333, 1.0, 0.114], ["N", 0.6667, 0.1667, 0.114], ["N", 0.8333, 0.5, 0.114], ["N", 0.0, 0.8333, 0.114], ["N", 1.0, 0.3333, 0.114], ["Ga", 0.1667, 0.6667, 0.1522], ["Ga", 0.3333, 1.0, 0.1522], ["Ga", 0.1667, 0.1667, 0.1522], ["Ga", 0.3333, 0.5, 0.1522], ["Ga", 0.5, 0.8333, 0.1522], ["Ga", 0.5, 0.3333, 0.1522], ["Ga", 0.6667, 0.6667, 0.1522], ["Ga", 0.8333, 1.0, 0.1522], ["Ga", 0.6667, 0.1667, 0.1522], ["Ga", 0.8333, 0.5, 0.1522], ["Ga", 0.0, 0.8333, 0.1522], ["Ga", 1.0, 0.3333, 0.1522], ["N", 0.0, 0.5, 0.1647], ["N", 0.1667, 0.8333, 0.1647], ["N", 0.0, 0.0, 0.1647], ["N", 0.1667, 0.3333, 0.1647], ["N", 0.3333, 0.6667, 0.1647], ["N", 0.3333, 0.1667, 0.1647], ["N", 0.5, 0.5, 0.1647], ["N", 0.6667, 0.8333, 0.1647], ["N", 0.5, 0.0, 0.1647], ["N", 0.6667, 0.3333, 0.1647], ["N", 0.8333, 0.6667, 0.1647], ["N", 0.8333, 0.1667, 0.1647], ["Ga", 0.0, 0.5, 0.2029], ["Ga", 0.1667, 0.8333, 0.2029], ["Ga", 0.0, 0.0, 0.2029], ["Ga", 0.1667, 0.3333, 0.2029], ["Ga", 0.3333, 0.6667, 0.2029], ["Ga", 0.3333, 0.1667, 0.2029], ["Ga", 0.5, 0.5, 0.2029], ["Ga", 0.6667, 0.8333, 0.2029], ["Ga", 0.5, 0.0, 0.2029], ["Ga", 0.6667, 0.3333, 0.2029], ["Ga", 0.8333, 0.6667, 0.2029], ["Ga", 0.8333, 0.1667, 0.2029], ["N", 0.1667, 0.6667, 0.2154], ["N", 0.3333, 1.0, 0.2154], ["N", 0.1667, 0.1667, 0.2154], ["N", 0.3333, 0.5, 0.2154], ["N", 0.5, 0.8333, 0.2154], ["N", 0.5, 0.3333, 0.2154], ["N", 0.6667, 0.6667, 0.2154], ["N", 0.8333, 1.0, 0.2154], ["N", 0.6667, 0.1667, 0.2154], ["N", 0.8333, 0.5, 0.2154], ["N", 0.0, 0.8333, 0.2154], ["N", 1.0, 0.3333, 0.2154], ["H", 0.3333, 1.0, 0.2353], ["H", 0.1667, 0.1667, 0.2353], ["H", 0.3333, 0.5, 0.2353], ["H", 0.5, 0.8333, 0.2353], ["H", 0.6667, 0.6667, 0.2353], ["H", 0.6667, 0.1667, 0.2353], ["H", 0.8333, 0.5, 0.2353], ["H", 0.0, 0.8333, 0.2353], ["H", 1.0, 0.3333, 0.2353], ["O", 0.8065, 0.5268, 0.6385], ["Ge", 0.2516, 0.6193, 0.6869], ["O", 0.4392, 0.548, 0.7591], ["O", 0.5762, 0.007, 0.5808], ["O", 0.7834, 0.7194, 0.7673], ["N", 0.9001, 0.9103, 0.725], ["O", 0.9209, 0.5593, 0.8403], ["Ba", 0.7691, 0.2118, 0.9409], ["N", 0.357, 0.3714, 0.6746], ["Ba", 0.6739, 0.6708, 0.6074], ["N", 0.1394, 0.3638, 0.5828], ["N", 0.882, 0.6942, 0.9601], ["Ba", 0.3264, 0.1204, 0.7822], ["O", 0.8494, 0.6836, 0.8867], ["N", 0.3344, 0.3364, 0.9763], ["N", 0.0927, 0.8666, 0.8569], ["O", 0.6759, 0.0187, 0.7595], ["Ba", 0.84, 0.2911, 0.8377], ["O", 0.0622, 0.1479, 0.693], ["Ge", 0.0151, 0.8672, 0.9505], ["Ge", 0.2304, 0.2949, 0.8374], ["O", 0.197, 0.2154, 0.9001], ["Ge", 0.4989, 0.5435, 0.6841], ["Ba", 0.638, 0.5268, 0.938], ["O", 0.9331, 0.9826, 0.8802], ["Ba", 0.5574, 0.1152, 0.723], ["Ge", 0.4704, 0.9786, 0.8451], ["O", 0.5613, 0.2644, 0.6808], ["Ge", 0.5135, 0.2903, 0.8507], ["O", 0.0358, 0.7659, 0.7416], ["N", 0.1293, 0.4383, 0.6935], ["Ba", 0.7947, 0.5246, 0.7372], ["O", 0.5708, 0.5303, 0.7142], ["O", 0.7352, 0.6808, 0.8383], ["O", 0.4787, 0.3115, 0.9096], ["O", 0.2565, 0.678, 0.6554], ["O", 0.2331, 0.732, 0.7111], ["O", 0.5134, 0.3308, 0.7527], ["O", 0.181, 0.8065, 0.5867], ["O", 0.3935, 0.512, 0.9061], ["Ge", 0.3725, 0.3571, 0.8928], ["Ge", 0.8177, 0.6451, 0.6619], ["Ba", 0.1417, 0.9853, 0.6148], ["O", 0.0031, 0.4413, 0.9618], ["Ge", 0.0004, 0.8619, 0.8869], ["O", 0.2782, 0.3899, 0.8086], ["Ge", 0.0325, 0.1728, 0.8842], ["N", 0.4497, 0.8562, 0.9169], ["Ba", 0.9519, 0.5377, 0.6001], ["O", 0.27, 0.317, 0.7277], ["O", 0.6536, 0.3304, 0.9626], ["O", 0.501, 0.4445, 0.5862], ["O", 0.3246, 0.9525, 0.7453], ["O", 0.3291, 0.1705, 0.5837], ["Ba", 0.9147, 0.9533, 0.823], ["Ge", 0.421, 0.2455, 0.662], ["O", 0.5441, 0.2953, 0.8174], ["O", 0.4888, 0.1225, 0.6165], ["Ge", 0.2494, 0.0152, 0.8472], ["Ba", 0.1645, 0.6906, 0.8238], ["O", 0.7784, 0.0681, 0.6999], ["Ba", 0.6158, 0.7924, 0.7377], ["O", 0.8611, 0.6808, 0.5833], ["Ge", 0.0044, 0.2017, 0.5953], ["O", 0.6761, 0.4106, 0.8657], ["N", 0.4872, 0.7035, 0.5794], ["O", 0.9655, 0.1939, 0.7438], ["O", 0.1921, 0.6676, 0.7697], ["Ba", 0.369, 0.0596, 0.9255], ["O", 0.0134, 0.0147, 0.9644], ["Ge", 0.4941, 0.2793, 0.5997], ["O", 0.3873, 0.801, 0.8525], ["Ge", 0.2002, 0.3254, 0.6955], ["O", 0.8766, 0.6076, 0.6903], ["N", 0.0853, 0.8879, 0.9175], ["O", 0.9197, 0.8198, 0.6516], ["Ge", 0.4441, 0.4247, 0.7388], ["N", 0.0652, 0.2526, 0.852], ["O", 0.6433, 0.6347, 0.6632], ["Ba", 0.389, 0.8474, 0.6141], ["O", 0.7832, 0.2999, 0.746], ["O", 0.0474, 0.9657, 0.7803], ["O", 0.528, 0.0002, 0.9647], ["O", 0.6284, 0.8108, 0.9615], ["O", 0.4636, 0.3368, 0.6312], ["Ge", 0.8006, 0.5908, 0.8561], ["O", 0.6453, 0.0412, 0.8417], ["Ba", 0.8393, 0.0136, 0.6541], ["Ge", 0.9204, 0.0774, 0.7174], ["Ge", 0.204, 0.7754, 0.7444], ["O", 0.179, 0.8809, 0.9642], ["O", 0.0416, 0.1937, 0.6284], ["Ge", 0.8199, 0.1847, 0.763], ["O", 0.207, 0.1235, 0.8277], ["Ba", 0.1016, 0.894, 0.693], ["N", 0.3946, 0.3616, 0.8573], ["O", 0.4346, 0.6567, 0.6929], ["O", 0.3357, 0.6843, 0.9641], ["O", 0.2762, 0.0798, 0.6611], ["N", 0.4249, 0.1037, 0.8641], ["Ba", 0.1855, 0.3713, 0.9399], ["O", 0.906, 0.2465, 0.7925], ["O", 0.8453, 0.1976, 0.5837], ["N", 0.669, 0.318, 0.5864], ["O", 0.9524, 0.23, 0.9063], ["O", 0.7381, 0.1529, 0.6314], ["Ba", 0.16, 0.4191, 0.7668], ["Ge", 0.4887, 0.8341, 0.9492], ["Ba", 0.3021, 0.4463, 0.6206], ["O", 0.3321, 0.9622, 0.8211], ["Ba", 0.5467, 0.7632, 0.8828], ["O", 0.983, 0.036, 0.5841], ["Ge", 0.945, 0.8571, 0.7555], ["Ba", 0.129, 0.6685, 0.9329], ["Ge", 0.6604, 0.159, 0.6016], ["Ba", 0.5643, 0.5292, 0.802], ["Ba", 0.8214, 0.3396, 0.6696]]}, "structure_after_r2scan": {"lattice_angstrom": [[9.567, 5.524, 0.0], [-9.567, 5.524, 0.0], [0.0, 0.0, 51.201]], "sites_fractional": [["Ga", 0.0048, 0.496, 0.539], ["Ga", 0.1702, 0.8294, 0.5511], ["Ga", 0.9935, 0.0024, 0.5483], ["Ga", 0.1673, 0.3387, 0.5479], ["Ga", 0.3545, 0.6686, 0.5506], ["Ga", 0.3291, 0.1657, 0.5474], ["Ga", 0.4964, 0.4934, 0.5506], ["Ga", 0.6368, 0.8161, 0.5511], ["Ga", 0.5062, 0.0032, 0.5471], ["Ga", 0.6652, 0.3312, 0.5491], ["Ga", 0.8383, 0.6728, 0.5486], ["Ga", 0.8269, 0.1632, 0.5473], ["N", 0.1752, 0.6647, 0.5369], ["N", 0.3335, 0.9983, 0.5368], ["N", 0.1626, 0.1672, 0.5355], ["N", 0.3362, 0.4978, 0.5353], ["N", 0.4958, 0.8379, 0.5331], ["N", 0.5002, 0.3306, 0.5355], ["N", 0.6651, 0.6627, 0.5371], ["N", 0.8191, 0.9899, 0.5371], ["N", 0.6682, 0.1711, 0.5345], ["N", 0.8358, 0.5008, 0.5362], ["N", 0.0068, 0.8393, 0.5368], ["N", 0.995, 0.3252, 0.5332], ["Ga", 0.1722, 0.6704, 0.4975], ["Ga", 0.3338, 0.9997, 0.4981], ["Ga", 0.1662, 0.1668, 0.4976], ["Ga", 0.3345, 0.5002, 0.4977], ["Ga", 0.5003, 0.8341, 0.4965], ["Ga", 0.4999, 0.3336, 0.4977], ["Ga", 0.6655, 0.6663, 0.4985], ["Ga", 0.83, 0.9971, 0.4983], ["Ga", 0.6667, 0.1673, 0.497], ["Ga", 0.8306, 0.4998, 0.497], ["Ga", 0.0017, 0.8349, 0.4982], ["Ga", 0.9995, 0.3297, 0.4957], ["N", 0.0, 0.5, 0.4848], ["N", 0.1667, 0.8333, 0.4848], ["N", 0.0, 0.0, 0.4848], ["N", 0.1667, 0.3333, 0.4848], ["N", 0.3333, 0.6667, 0.4848], ["N", 0.3333, 0.1667, 0.4848], ["N", 0.5, 0.5, 0.4848], ["N", 0.6667, 0.8333, 0.4848], ["N", 0.5, 0.0, 0.4848], ["N", 0.6667, 0.3333, 0.4848], ["N", 0.8333, 0.6667, 0.4848], ["N", 0.8333, 0.1667, 0.4848], ["Ga", 0.0, 0.5, 0.4465], ["Ga", 0.1667, 0.8333, 0.4465], ["Ga", 0.0, 0.0, 0.4465], ["Ga", 0.1667, 0.3333, 0.4465], ["Ga", 0.3333, 0.6667, 0.4465], ["Ga", 0.3333, 0.1667, 0.4465], ["Ga", 0.5, 0.5, 0.4465], ["Ga", 0.6667, 0.8333, 0.4465], ["Ga", 0.5, 0.0, 0.4465], ["Ga", 0.6667, 0.3333, 0.4465], ["Ga", 0.8333, 0.6667, 0.4465], ["Ga", 0.8333, 0.1667, 0.4465], ["N", 0.1667, 0.6667, 0.434], ["N", 0.3333, 1.0, 0.434], ["N", 0.1667, 0.1667, 0.434], ["N", 0.3333, 0.5, 0.434], ["N", 0.5, 0.8333, 0.434], ["N", 0.5, 0.3333, 0.434], ["N", 0.6667, 0.6667, 0.434], ["N", 0.8333, 1.0, 0.434], ["N", 0.6667, 0.1667, 0.434], ["N", 0.8333, 0.5, 0.434], ["N", 0.0, 0.8333, 0.434], ["N", 1.0, 0.3333, 0.434], ["Ga", 0.1667, 0.6667, 0.3958], ["Ga", 0.3333, 1.0, 0.3958], ["Ga", 0.1667, 0.1667, 0.3958], ["Ga", 0.3333, 0.5, 0.3958], ["Ga", 0.5, 0.8333, 0.3958], ["Ga", 0.5, 0.3333, 0.3958], ["Ga", 0.6667, 0.6667, 0.3958], ["Ga", 0.8333, 1.0, 0.3958], ["Ga", 0.6667, 0.1667, 0.3958], ["Ga", 0.8333, 0.5, 0.3958], ["Ga", 0.0, 0.8333, 0.3958], ["Ga", 1.0, 0.3333, 0.3958], ["N", 0.0, 0.5, 0.3833], ["N", 0.1667, 0.8333, 0.3833], ["N", 0.0, 0.0, 0.3833], ["N", 0.1667, 0.3333, 0.3833], ["N", 0.3333, 0.6667, 0.3833], ["N", 0.3333, 0.1667, 0.3833], ["N", 0.5, 0.5, 0.3833], ["N", 0.6667, 0.8333, 0.3833], ["N", 0.5, 0.0, 0.3833], ["N", 0.6667, 0.3333, 0.3833], ["N", 0.8333, 0.6667, 0.3833], ["N", 0.8333, 0.1667, 0.3833], ["Ga", 0.0, 0.5, 0.3451], ["Ga", 0.1667, 0.8333, 0.3451], ["Ga", 0.0, 0.0, 0.3451], ["Ga", 0.1667, 0.3333, 0.3451], ["Ga", 0.3333, 0.6667, 0.3451], ["Ga", 0.3333, 0.1667, 0.3451], ["Ga", 0.5, 0.5, 0.3451], ["Ga", 0.6667, 0.8333, 0.3451], ["Ga", 0.5, 0.0, 0.3451], ["Ga", 0.6667, 0.3333, 0.3451], ["Ga", 0.8333, 0.6667, 0.3451], ["Ga", 0.8333, 0.1667, 0.3451], ["N", 0.1667, 0.6667, 0.3326], ["N", 0.3333, 1.0, 0.3326], ["N", 0.1667, 0.1667, 0.3326], ["N", 0.3333, 0.5, 0.3326], ["N", 0.5, 0.8333, 0.3326], ["N", 0.5, 0.3333, 0.3326], ["N", 0.6667, 0.6667, 0.3326], ["N", 0.8333, 1.0, 0.3326], ["N", 0.6667, 0.1667, 0.3326], ["N", 0.8333, 0.5, 0.3326], ["N", 0.0, 0.8333, 0.3326], ["N", 1.0, 0.3333, 0.3326], ["H", 0.3333, 1.0, 0.3127], ["H", 0.1667, 0.1667, 0.3127], ["H", 0.3333, 0.5, 0.3127], ["H", 0.5, 0.8333, 0.3127], ["H", 0.6667, 0.6667, 0.3127], ["H", 0.6667, 0.1667, 0.3127], ["H", 0.8333, 0.5, 0.3127], ["H", 0.0, 0.8333, 0.3127], ["H", 1.0, 0.3333, 0.3127], ["Ga", 0.0008, 0.4916, 0.9959], ["Ga", 0.1686, 0.8393, 0.999], ["Ga", 0.0029, 0.9991, 0.9998], ["Ga", 0.1912, 0.3378, 0.0026], ["Ga", 0.3337, 0.6739, 0.001], ["Ga", 0.3364, 0.19, 0.9993], ["Ga", 0.4812, 0.4831, 0.0009], ["Ga", 0.6586, 0.8254, 0.9975], ["Ga", 0.5037, 0.006, 0.0003], ["Ga", 0.6676, 0.3405, 0.9984], ["Ga", 0.8397, 0.6686, 0.9963], ["Ga", 0.8388, 0.1668, 0.0079], ["N", 0.1618, 0.6668, 0.011], ["N", 0.337, 0.0114, 0.0105], ["N", 0.1615, 0.1602, 0.0147], ["N", 0.336, 0.514, 0.0152], ["N", 0.5026, 0.8392, 0.013], ["N", 0.5079, 0.3349, 0.0149], ["N", 0.6614, 0.6589, 0.0097], ["N", 0.83, 0.993, 0.0111], ["N", 0.6731, 0.1733, 0.0122], ["N", 0.8399, 0.5009, 0.0107], ["N", 0.0005, 0.8338, 0.0126], ["N", 0.0115, 0.3325, 0.0122], ["Ga", 0.1651, 0.6664, 0.0496], ["Ga", 0.3331, 0.0021, 0.0496], ["Ga", 0.1661, 0.165, 0.0517], ["Ga", 0.3346, 0.5026, 0.0521], ["Ga", 0.5005, 0.8337, 0.0506], ["Ga", 0.501, 0.3333, 0.0516], ["Ga", 0.6661, 0.6646, 0.049], ["Ga", 0.8329, 0.996, 0.0509], ["Ga", 0.665, 0.1682, 0.0511], ["Ga", 0.8345, 0.5008, 0.0491], ["Ga", 0.9998, 0.8325, 0.0502], ["Ga", 0.0043, 0.3368, 0.0511], ["N", 0.0, 0.5, 0.0632], ["N", 0.1667, 0.8333, 0.0632], ["N", 0.0, 0.0, 0.0632], ["N", 0.1667, 0.3333, 0.0632], ["N", 0.3333, 0.6667, 0.0632], ["N", 0.3333, 0.1667, 0.0632], ["N", 0.5, 0.5, 0.0632], ["N", 0.6667, 0.8333, 0.0632], ["N", 0.5, 0.0, 0.0632], ["N", 0.6667, 0.3333, 0.0632], ["N", 0.8333, 0.6667, 0.0632], ["N", 0.8333, 0.1667, 0.0632], ["Ga", 0.0, 0.5, 0.1014], ["Ga", 0.1667, 0.8333, 0.1014], ["Ga", 0.0, 0.0, 0.1014], ["Ga", 0.1667, 0.3333, 0.1014], ["Ga", 0.3333, 0.6667, 0.1014], ["Ga", 0.3333, 0.1667, 0.1014], ["Ga", 0.5, 0.5, 0.1014], ["Ga", 0.6667, 0.8333, 0.1014], ["Ga", 0.5, 0.0, 0.1014], ["Ga", 0.6667, 0.3333, 0.1014], ["Ga", 0.8333, 0.6667, 0.1014], ["Ga", 0.8333, 0.1667, 0.1014], ["N", 0.1667, 0.6667, 0.114], ["N", 0.3333, 1.0, 0.114], ["N", 0.1667, 0.1667, 0.114], ["N", 0.3333, 0.5, 0.114], ["N", 0.5, 0.8333, 0.114], ["N", 0.5, 0.3333, 0.114], ["N", 0.6667, 0.6667, 0.114], ["N", 0.8333, 1.0, 0.114], ["N", 0.6667, 0.1667, 0.114], ["N", 0.8333, 0.5, 0.114], ["N", 0.0, 0.8333, 0.114], ["N", 1.0, 0.3333, 0.114], ["Ga", 0.1667, 0.6667, 0.1522], ["Ga", 0.3333, 1.0, 0.1522], ["Ga", 0.1667, 0.1667, 0.1522], ["Ga", 0.3333, 0.5, 0.1522], ["Ga", 0.5, 0.8333, 0.1522], ["Ga", 0.5, 0.3333, 0.1522], ["Ga", 0.6667, 0.6667, 0.1522], ["Ga", 0.8333, 1.0, 0.1522], ["Ga", 0.6667, 0.1667, 0.1522], ["Ga", 0.8333, 0.5, 0.1522], ["Ga", 0.0, 0.8333, 0.1522], ["Ga", 1.0, 0.3333, 0.1522], ["N", 0.0, 0.5, 0.1647], ["N", 0.1667, 0.8333, 0.1647], ["N", 0.0, 0.0, 0.1647], ["N", 0.1667, 0.3333, 0.1647], ["N", 0.3333, 0.6667, 0.1647], ["N", 0.3333, 0.1667, 0.1647], ["N", 0.5, 0.5, 0.1647], ["N", 0.6667, 0.8333, 0.1647], ["N", 0.5, 0.0, 0.1647], ["N", 0.6667, 0.3333, 0.1647], ["N", 0.8333, 0.6667, 0.1647], ["N", 0.8333, 0.1667, 0.1647], ["Ga", 0.0, 0.5, 0.2029], ["Ga", 0.1667, 0.8333, 0.2029], ["Ga", 0.0, 0.0, 0.2029], ["Ga", 0.1667, 0.3333, 0.2029], ["Ga", 0.3333, 0.6667, 0.2029], ["Ga", 0.3333, 0.1667, 0.2029], ["Ga", 0.5, 0.5, 0.2029], ["Ga", 0.6667, 0.8333, 0.2029], ["Ga", 0.5, 0.0, 0.2029], ["Ga", 0.6667, 0.3333, 0.2029], ["Ga", 0.8333, 0.6667, 0.2029], ["Ga", 0.8333, 0.1667, 0.2029], ["N", 0.1667, 0.6667, 0.2154], ["N", 0.3333, 1.0, 0.2154], ["N", 0.1667, 0.1667, 0.2154], ["N", 0.3333, 0.5, 0.2154], ["N", 0.5, 0.8333, 0.2154], ["N", 0.5, 0.3333, 0.2154], ["N", 0.6667, 0.6667, 0.2154], ["N", 0.8333, 1.0, 0.2154], ["N", 0.6667, 0.1667, 0.2154], ["N", 0.8333, 0.5, 0.2154], ["N", 0.0, 0.8333, 0.2154], ["N", 1.0, 0.3333, 0.2154], ["H", 0.3333, 1.0, 0.2353], ["H", 0.1667, 0.1667, 0.2353], ["H", 0.3333, 0.5, 0.2353], ["H", 0.5, 0.8333, 0.2353], ["H", 0.6667, 0.6667, 0.2353], ["H", 0.6667, 0.1667, 0.2353], ["H", 0.8333, 0.5, 0.2353], ["H", 0.0, 0.8333, 0.2353], ["H", 1.0, 0.3333, 0.2353], ["O", 0.8, 0.5236, 0.64], ["Ge", 0.242, 0.6144, 0.6879], ["O", 0.4163, 0.5533, 0.7593], ["O", 0.5697, 0.0089, 0.5815], ["O", 0.7705, 0.7218, 0.7695], ["N", 0.8927, 0.9039, 0.726], ["O", 0.8913, 0.5368, 0.8419], ["Ba", 0.7556, 0.2248, 0.9399], ["N", 0.3442, 0.369, 0.6754], ["Ba", 0.666, 0.662, 0.6081], ["N", 0.1397, 0.367, 0.5828], ["N", 0.8599, 0.6895, 0.9599], ["Ba", 0.3206, 0.1104, 0.782], ["O", 0.8234, 0.6676, 0.8873], ["N", 0.3345, 0.3414, 0.9762], ["N", 0.0619, 0.853, 0.8557], ["O", 0.6441, 0.0252, 0.7562], ["Ba", 0.7955, 0.2715, 0.8312], ["O", 0.0511, 0.1444, 0.6932], ["Ge", 0.0067, 0.8496, 0.9496], ["Ge", 0.1955, 0.2774, 0.8364], ["O", 0.1589, 0.1873, 0.896], ["Ge", 0.487, 0.5402, 0.6852], ["Ba", 0.6107, 0.5235, 0.9395], ["O", 0.898, 0.9568, 0.88], ["Ba", 0.5192, 0.0616, 0.7125], ["Ge", 0.4388, 0.9641, 0.847], ["O", 0.5484, 0.2631, 0.6809], ["Ge", 0.4819, 0.2786, 0.8523], ["O", 0.0162, 0.7495, 0.7425], ["N", 0.1215, 0.437, 0.6974], ["Ba", 0.7713, 0.5114, 0.7391], ["O", 0.555, 0.5259, 0.7159], ["O", 0.7076, 0.658, 0.8387], ["O", 0.4348, 0.3087, 0.9107], ["O", 0.2436, 0.6637, 0.6555], ["O", 0.228, 0.7351, 0.7106], ["O", 0.5018, 0.3495, 0.759], ["O", 0.178, 0.8038, 0.5867], ["O", 0.3215, 0.4901, 0.9048], ["Ge", 0.3283, 0.3475, 0.8921], ["Ge", 0.8053, 0.6405, 0.6632], ["Ba", 0.1371, 0.981, 0.615], ["O", 0.999, 0.4315, 0.9617], ["Ge", 0.9755, 0.8448, 0.8869], ["O", 0.2419, 0.3779, 0.8082], ["Ge", 0.9921, 0.1479, 0.8818], ["N", 0.4418, 0.8524, 0.9172], ["Ba", 0.9411, 0.5293, 0.6013], ["O", 0.2587, 0.3075, 0.729], ["O", 0.6417, 0.3361, 0.9631], ["O", 0.4921, 0.4406, 0.586], ["O", 0.3003, 0.9533, 0.7422], ["O", 0.3218, 0.1658, 0.5835], ["Ba", 0.8927, 0.9202, 0.8233], ["Ge", 0.408, 0.2442, 0.6624], ["O", 0.5252, 0.2851, 0.8194], ["O", 0.4791, 0.1204, 0.6173], ["Ge", 0.2212, 0.0028, 0.8471], ["Ba", 0.1358, 0.676, 0.8248], ["O", 0.7599, 0.0389, 0.6986], ["Ba", 0.6076, 0.7914, 0.7395], ["O", 0.8571, 0.6785, 0.5839], ["Ge", 0.0041, 0.2044, 0.5952], ["O", 0.6425, 0.3947, 0.8684], ["N", 0.4886, 0.7073, 0.5796], ["O", 0.9397, 0.1848, 0.7424], ["O", 0.1904, 0.6735, 0.7697], ["Ba", 0.352, 0.0524, 0.925], ["O", 0.0254, 0.0129, 0.9633], ["Ge", 0.4843, 0.2768, 0.6], ["O", 0.3506, 0.7887, 0.8562], ["Ge", 0.1897, 0.3208, 0.6969], ["O", 0.8596, 0.6038, 0.6922], ["N", 0.0718, 0.8714, 0.9161], ["O", 0.9076, 0.8146, 0.6526], ["Ge", 0.4279, 0.4274, 0.741], ["N", 0.0222, 0.2226, 0.849], ["O", 0.63, 0.6269, 0.6639], ["Ba", 0.3831, 0.8412, 0.6136], ["O", 0.751, 0.2793, 0.7296], ["O", 0.0415, 0.9564, 0.7809], ["O", 0.5293, 0.0067, 0.9645], ["O", 0.6289, 0.8145, 0.9614], ["O", 0.4491, 0.3332, 0.6314], ["Ge", 0.7709, 0.5696, 0.8575], ["O", 0.6109, 0.0217, 0.841], ["Ba", 0.8337, 0.0132, 0.6521], ["Ge", 0.9065, 0.0654, 0.7168], ["Ge", 0.1905, 0.7735, 0.7441], ["O", 0.1678, 0.8583, 0.9629], ["O", 0.0401, 0.1993, 0.6285], ["Ge", 0.7881, 0.1925, 0.7546], ["O", 0.1875, 0.1135, 0.8266], ["Ba", 0.0867, 0.8885, 0.6939], ["N", 0.3625, 0.3526, 0.8567], ["O", 0.4273, 0.6583, 0.6934], ["O", 0.3398, 0.6939, 0.9652], ["O", 0.2662, 0.076, 0.6624], ["N", 0.3935, 0.0915, 0.865], ["Ba", 0.1292, 0.2818, 0.9419], ["O", 0.8641, 0.2897, 0.7828], ["O", 0.8433, 0.1969, 0.584], ["N", 0.6605, 0.3162, 0.5869], ["O", 0.916, 0.2039, 0.9048], ["O", 0.7313, 0.1549, 0.6322], ["Ba", 0.1369, 0.416, 0.7654], ["Ge", 0.4898, 0.8401, 0.9495], ["Ba", 0.2966, 0.4507, 0.6211], ["O", 0.3061, 0.9467, 0.822], ["Ba", 0.5174, 0.7437, 0.8831], ["O", 0.9841, 0.0382, 0.5843], ["Ge", 0.9345, 0.8495, 0.7564], ["Ba", 0.152, 0.6538, 0.9304], ["Ge", 0.651, 0.1586, 0.6027], ["Ba", 0.528, 0.5139, 0.8034], ["Ba", 0.8139, 0.3421, 0.674]]}, "definitions": "The barrier for holes is the channel's valence edge less the insulator's, and that for electrons is the insulator's conduction edge less the channel's. By our own rule, the glass's valence edge passes over one filled level for every 20 anions, which in oxides usually puts it 0.2 to 0.7 eV under the highest, and with nitrogen can put it further. Its conduction edge passes over up to as many empty levels that are spread over fewer than ten atoms.", "run_times": ["r²SCAN and HSE06 on the channel's crystal (4 atoms): 11 s on 16 vCPUs (Intel Xeon).", "melt, quench and vibrations of the glass with PET-MAD, 6 runs (104 atoms): 1,590 to 1,900 s each on 4 vCPUs (AMD EPYC).", "r²SCAN relaxation of the glass in the DFT code, 5 runs (104 atoms): 403 to 1,474 s each on 16 vCPUs (AMD EPYC, Intel Xeon).", "levels of the glass in the DFT code, once with HSE06 and twice with dielectric-dependent PBE0, 5 runs (104 atoms): 392 to 840 s each on 16 vCPUs (AMD EPYC, Intel Xeon).", "r²SCAN relaxation of the glass in the DFT code, with no result: 1,217 s on 16 vCPUs (Intel Xeon).", "melt and quench of the insulator on the channel with PET-MAD, 10 runs (285 atoms): 791 to 2,849 s each on 16 vCPUs (AMD EPYC, Intel Xeon).", "r²SCAN relaxation of the stack in the DFT code, 10 runs (375 atoms): 544 to 3,599 s each on 16 vCPUs (AMD EPYC, Intel Xeon)."]}